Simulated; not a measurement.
{"material": "amorphous B₂Ca₂O₅ on 4H-SiC", "family": "amorphous insulators on GaN and silicon carbide", "design": {"channel": "4H-SiC", "host": "B", "guest": "Ca", "share": 0.5, "nitrogen": 0}, "what": "one periodic stack of amorphous B₂Ca₂O₅ and 4H-SiC(0001), with two interfaces", "formula": "Ca26B26C120H24O77Si120", "method": "Quenched from the melt with the learned potential PET-MAD, and partly relaxed in r²SCAN with the channel's inner planes held. The barriers use this stack's line-up, HSE06 edges for the channel, and dielectric-dependent PBE0 edges for the vibrating glass. The channel is two mirrored halves, whose backs are capped with hydrogen and face each other across a gap.", "check_against_measurements": {"summary": "Barriers for holes were compared with 18 photoemission values from three groups, mostly of simple oxides on GaN. A change of insulator within one group's values was 0.63 eV off, against 1.03 eV for predicting no change, but among the metal oxides alone it was hardly better than predicting no change. Barriers for electrons failed the same check (1.6 eV off, no better than no change), and oxynitrides, the interface's own dipole and the other properties are unchecked.", "properties": {"barrier for holes": {"bar": "missed, with an error in a change of 0.63 eV, where 0.5 was allowed and predicting no change gives 1.03", "least_change_taken_as_resolved": "0.65 eV"}}, "failed": {"barrier for electrons": "an error in a change of 1.63 eV, against a bar of 0.50 and 1.60 for predicting no change"}}, "known_limit": "Against 12 measured cases on GaN and SiC, ten of this method's conduction edges were within about 0.8 eV, as often high as low. MgO's was about 3 eV too low, and that of an oxide of Al and Ti 1.5 eV too high. So a change in the barrier for electrons between insulators was no better than predicting none.", "caveats": ["By our own rule, a cell is partly crystallised if its cations' strongest Bragg peak is over half a perfect crystal's. Glassy ones have 0.15 to 0.4 of it, and some lie between.", "The hybrid's gaps of these glasses can miss those of real films by about 2 eV either way. Silica's is 9.9 eV against a measured 8.9 (Afanas'ev and Stesmans, 2000), and MgO's barriers on GaN are 2.3 eV for holes and 0.1 for electrons, against a measured 1.2 and 2.8 (Supardan and colleagues, 2019)."], "quench_ps": 14.1, "partly_crystallised": false, "strongest_bragg_peak_of_the_cations": 0.189, "barriers_ev": {"electrons": 0.385, "holes": 3.726}, "r2scan_gap_at_one_k_point_ev": 1.779, "largest_force_left_ev_angstrom": 0.292, "structure_from_learned_potential": {"lattice_angstrom": [[9.228, 5.328, 0.0], [-9.228, 5.328, 0.0], [0.0, 0.0, 51.13]], "sites_fractional": [["Si", 0.9981, 0.4971, 0.5355], ["Si", 0.1686, 0.8332, 0.5348], ["Si", 0.0046, 0.0037, 0.535], ["Si", 0.1629, 0.3257, 0.5367], ["Si", 0.33, 0.6715, 0.5357], ["Si", 0.3293, 0.1681, 0.5359], ["Si", 0.5013, 0.5071, 0.5355], ["Si", 0.6657, 0.8321, 0.5338], ["Si", 0.4956, 0.9976, 0.5365], ["Si", 0.6617, 0.333, 0.5382], ["Si", 0.8341, 0.669, 0.5362], ["Si", 0.8305, 0.1634, 0.5377], ["C", 0.1643, 0.6655, 0.5225], ["C", 0.3337, 0.0033, 0.5235], ["C", 0.1669, 0.1676, 0.5222], ["C", 0.3292, 0.5005, 0.5253], ["C", 0.4988, 0.8337, 0.5231], ["C", 0.4971, 0.3362, 0.5247], ["C", 0.6673, 0.6672, 0.5225], ["C", 0.8339, 0.9985, 0.5237], ["C", 0.663, 0.1658, 0.5251], ["C", 0.8302, 0.4987, 0.5243], ["C", 0.0018, 0.8348, 0.5239], ["C", 0.9989, 0.3295, 0.5241], ["Si", 0.1661, 0.6662, 0.4863], ["Si", 0.3338, 0.0011, 0.4867], ["Si", 0.1667, 0.167, 0.4861], ["Si", 0.3319, 0.4999, 0.4872], ["Si", 0.4996, 0.8337, 0.4864], ["Si", 0.4998, 0.3339, 0.4873], ["Si", 0.667, 0.6664, 0.4862], ["Si", 0.8336, 0.0001, 0.4868], ["Si", 0.666, 0.1667, 0.4876], ["Si", 0.8323, 0.4993, 0.4873], ["Si", 0.0003, 0.8334, 0.4868], ["Si", 0.9997, 0.3322, 0.4872], ["C", 0.1667, 0.5, 0.4745], ["C", 0.3333, 0.8333, 0.4745], ["C", 0.1667, 1.0, 0.4745], ["C", 0.3333, 0.3333, 0.4745], ["C", 0.5, 0.6667, 0.4745], ["C", 0.5, 0.1667, 0.4745], ["C", 0.6667, 0.5, 0.4745], ["C", 0.8333, 0.8333, 0.4745], ["C", 0.6667, 1.0, 0.4745], ["C", 0.8333, 0.3333, 0.4745], ["C", 0.0, 0.6667, 0.4745], ["C", 0.0, 0.1667, 0.4745], ["Si", 0.1667, 0.5, 0.4375], ["Si", 0.3333, 0.8333, 0.4375], ["Si", 0.1667, 1.0, 0.4375], ["Si", 0.3333, 0.3333, 0.4375], ["Si", 0.5, 0.6667, 0.4375], ["Si", 0.5, 0.1667, 0.4375], ["Si", 0.6667, 0.5, 0.4375], ["Si", 0.8333, 0.8333, 0.4375], ["Si", 0.6667, 1.0, 0.4375], ["Si", 0.8333, 0.3333, 0.4375], ["Si", 0.0, 0.6667, 0.4375], ["Si", 0.0, 0.1667, 0.4375], ["C", 0.1667, 0.6667, 0.4251], ["C", 0.3333, 0.0, 0.4251], ["C", 0.1667, 0.1667, 0.4251], ["C", 0.3333, 0.5, 0.4251], ["C", 0.5, 0.8333, 0.4251], ["C", 0.5, 0.3333, 0.4251], ["C", 0.6667, 0.6667, 0.4251], ["C", 0.8333, 0.0, 0.4251], ["C", 0.6667, 0.1667, 0.4251], ["C", 0.8333, 0.5, 0.4251], ["C", 0.0, 0.8333, 0.4251], ["C", 0.0, 0.3333, 0.4251], ["Si", 0.1667, 0.6667, 0.3882], ["Si", 0.3333, 0.0, 0.3882], ["Si", 0.1667, 0.1667, 0.3882], ["Si", 0.3333, 0.5, 0.3882], ["Si", 0.5, 0.8333, 0.3882], ["Si", 0.5, 0.3333, 0.3882], ["Si", 0.6667, 0.6667, 0.3882], ["Si", 0.8333, 0.0, 0.3882], ["Si", 0.6667, 0.1667, 0.3882], ["Si", 0.8333, 0.5, 0.3882], ["Si", 0.0, 0.8333, 0.3882], ["Si", 0.0, 0.3333, 0.3882], ["C", 1.0, 0.5, 0.376], ["C", 0.1667, 0.8333, 0.376], ["C", 0.0, 0.0, 0.376], ["C", 0.1667, 0.3333, 0.376], ["C", 0.3333, 0.6667, 0.376], ["C", 0.3333, 0.1667, 0.376], ["C", 0.5, 0.5, 0.376], ["C", 0.6667, 0.8333, 0.376], ["C", 0.5, 1.0, 0.376], ["C", 0.6667, 0.3333, 0.376], ["C", 0.8333, 0.6667, 0.376], ["C", 0.8333, 0.1667, 0.376], ["Si", 1.0, 0.5, 0.339], ["Si", 0.1667, 0.8333, 0.339], ["Si", 0.0, 0.0, 0.339], ["Si", 0.1667, 0.3333, 0.339], ["Si", 0.3333, 0.6667, 0.339], ["Si", 0.3333, 0.1667, 0.339], ["Si", 0.5, 0.5, 0.339], ["Si", 0.6667, 0.8333, 0.339], ["Si", 0.5, 1.0, 0.339], ["Si", 0.6667, 0.3333, 0.339], ["Si", 0.8333, 0.6667, 0.339], ["Si", 0.8333, 0.1667, 0.339], ["C", 0.1667, 0.6667, 0.3267], ["C", 0.3333, 0.0, 0.3267], ["C", 0.1667, 0.1667, 0.3267], ["C", 0.3333, 0.5, 0.3267], ["C", 0.5, 0.8333, 0.3267], ["C", 0.5, 0.3333, 0.3267], ["C", 0.6667, 0.6667, 0.3267], ["C", 0.8333, 0.0, 0.3267], ["C", 0.6667, 0.1667, 0.3267], ["C", 0.8333, 0.5, 0.3267], ["C", 0.0, 0.8333, 0.3267], ["C", 0.0, 0.3333, 0.3267], ["H", 0.1667, 0.6667, 0.3057], ["H", 0.3333, 0.0, 0.3057], ["H", 0.1667, 0.1667, 0.3057], ["H", 0.3333, 0.5, 0.3057], ["H", 0.5, 0.8333, 0.3057], ["H", 0.5, 0.3333, 0.3057], ["H", 0.6667, 0.6667, 0.3057], ["H", 0.8333, 0.0, 0.3057], ["H", 0.6667, 0.1667, 0.3057], ["H", 0.8333, 0.5, 0.3057], ["H", 0.0, 0.8333, 0.3057], ["H", 0.0, 0.3333, 0.3057], ["Si", 0.0023, 0.5053, 0.0013], ["Si", 0.1652, 0.8305, 0.0013], ["Si", 0.0044, 1.0, 0.9981], ["Si", 0.1631, 0.3324, 0.9989], ["Si", 0.3369, 0.6667, 0.0016], ["Si", 0.331, 0.1635, 0.9972], ["Si", 0.4962, 0.5022, 0.9995], ["Si", 0.6671, 0.8372, 0.9973], ["Si", 0.4978, 0.9992, 0.9985], ["Si", 0.6691, 0.3326, 0.0], ["Si", 0.8389, 0.6676, 0.0005], ["Si", 0.8297, 0.1722, 0.9998], ["C", 0.1703, 0.6672, 0.0134], ["C", 0.3317, 0.9997, 0.0117], ["C", 0.1676, 0.1679, 0.0114], ["C", 0.3312, 0.4978, 0.0129], ["C", 0.5019, 0.8346, 0.0123], ["C", 0.5002, 0.3345, 0.0101], ["C", 0.6681, 0.6683, 0.0104], ["C", 0.8353, 0.0042, 0.0103], ["C", 0.6636, 0.1659, 0.0127], ["C", 0.8333, 0.4997, 0.0132], ["C", 0.0005, 0.8343, 0.0131], ["C", 0.9987, 0.3355, 0.012], ["Si", 0.1676, 0.6669, 0.0498], ["Si", 0.333, 0.0003, 0.0487], ["Si", 0.1669, 0.1666, 0.0484], ["Si", 0.3329, 0.4991, 0.0494], ["Si", 0.5008, 0.834, 0.0489], ["Si", 0.4996, 0.3333, 0.0483], ["Si", 0.6669, 0.6672, 0.0484], ["Si", 0.8337, 0.0008, 0.0482], ["Si", 0.666, 0.1661, 0.0492], ["Si", 0.8331, 0.4997, 0.0496], ["Si", 0.0002, 0.8341, 0.0494], ["Si", 0.9998, 0.3334, 0.0491], ["C", 0.1667, 0.5, 0.0614], ["C", 0.3333, 0.8333, 0.0614], ["C", 0.1667, 1.0, 0.0614], ["C", 0.3333, 0.3333, 0.0614], ["C", 0.5, 0.6667, 0.0614], ["C", 0.5, 0.1667, 0.0614], ["C", 0.6667, 0.5, 0.0614], ["C", 0.8333, 0.8333, 0.0614], ["C", 0.6667, 1.0, 0.0614], ["C", 0.8333, 0.3333, 0.0614], ["C", 0.0, 0.6667, 0.0614], ["C", 0.0, 0.1667, 0.0614], ["Si", 0.1667, 0.5, 0.0985], ["Si", 0.3333, 0.8333, 0.0985], ["Si", 0.1667, 1.0, 0.0985], ["Si", 0.3333, 0.3333, 0.0985], ["Si", 0.5, 0.6667, 0.0985], ["Si", 0.5, 0.1667, 0.0985], ["Si", 0.6667, 0.5, 0.0985], ["Si", 0.8333, 0.8333, 0.0985], ["Si", 0.6667, 1.0, 0.0985], ["Si", 0.8333, 0.3333, 0.0985], ["Si", 0.0, 0.6667, 0.0985], ["Si", 0.0, 0.1667, 0.0985], ["C", 0.1667, 0.6667, 0.1108], ["C", 0.3333, 0.0, 0.1108], ["C", 0.1667, 0.1667, 0.1108], ["C", 0.3333, 0.5, 0.1108], ["C", 0.5, 0.8333, 0.1108], ["C", 0.5, 0.3333, 0.1108], ["C", 0.6667, 0.6667, 0.1108], ["C", 0.8333, 0.0, 0.1108], ["C", 0.6667, 0.1667, 0.1108], ["C", 0.8333, 0.5, 0.1108], ["C", 0.0, 0.8333, 0.1108], ["C", 0.0, 0.3333, 0.1108], ["Si", 0.1667, 0.6667, 0.1477], ["Si", 0.3333, 0.0, 0.1477], ["Si", 0.1667, 0.1667, 0.1477], ["Si", 0.3333, 0.5, 0.1477], ["Si", 0.5, 0.8333, 0.1477], ["Si", 0.5, 0.3333, 0.1477], ["Si", 0.6667, 0.6667, 0.1477], ["Si", 0.8333, 0.0, 0.1477], ["Si", 0.6667, 0.1667, 0.1477], ["Si", 0.8333, 0.5, 0.1477], ["Si", 0.0, 0.8333, 0.1477], ["Si", 0.0, 0.3333, 0.1477], ["C", 1.0, 0.5, 0.1599], ["C", 0.1667, 0.8333, 0.1599], ["C", 0.0, 0.0, 0.1599], ["C", 0.1667, 0.3333, 0.1599], ["C", 0.3333, 0.6667, 0.1599], ["C", 0.3333, 0.1667, 0.1599], ["C", 0.5, 0.5, 0.1599], ["C", 0.6667, 0.8333, 0.1599], ["C", 0.5, 1.0, 0.1599], ["C", 0.6667, 0.3333, 0.1599], ["C", 0.8333, 0.6667, 0.1599], ["C", 0.8333, 0.1667, 0.1599], ["Si", 1.0, 0.5, 0.197], ["Si", 0.1667, 0.8333, 0.197], ["Si", 0.0, 0.0, 0.197], ["Si", 0.1667, 0.3333, 0.197], ["Si", 0.3333, 0.6667, 0.197], ["Si", 0.3333, 0.1667, 0.197], ["Si", 0.5, 0.5, 0.197], ["Si", 0.6667, 0.8333, 0.197], ["Si", 0.5, 1.0, 0.197], ["Si", 0.6667, 0.3333, 0.197], ["Si", 0.8333, 0.6667, 0.197], ["Si", 0.8333, 0.1667, 0.197], ["C", 0.1667, 0.6667, 0.2093], ["C", 0.3333, 0.0, 0.2093], ["C", 0.1667, 0.1667, 0.2093], ["C", 0.3333, 0.5, 0.2093], ["C", 0.5, 0.8333, 0.2093], ["C", 0.5, 0.3333, 0.2093], ["C", 0.6667, 0.6667, 0.2093], ["C", 0.8333, 0.0, 0.2093], ["C", 0.6667, 0.1667, 0.2093], ["C", 0.8333, 0.5, 0.2093], ["C", 0.0, 0.8333, 0.2093], ["C", 0.0, 0.3333, 0.2093], ["H", 0.1667, 0.6667, 0.2302], ["H", 0.3333, 0.0, 0.2302], ["H", 0.1667, 0.1667, 0.2302], ["H", 0.3333, 0.5, 0.2302], ["H", 0.5, 0.8333, 0.2302], ["H", 0.5, 0.3333, 0.2302], ["H", 0.6667, 0.6667, 0.2302], ["H", 0.8333, 0.0, 0.2302], ["H", 0.6667, 0.1667, 0.2302], ["H", 0.8333, 0.5, 0.2302], ["H", 0.0, 0.8333, 0.2302], ["H", 0.0, 0.3333, 0.2302], ["B", 0.3857, 0.5655, 0.9553], ["B", 0.1281, 0.4052, 0.7644], ["O", 0.8651, 0.9359, 0.7806], ["O", 0.2919, 0.0866, 0.64], ["O", 0.0125, 0.6733, 0.9317], ["O", 0.056, 0.6463, 0.6157], ["O", 0.7454, 0.8908, 0.8698], ["O", 0.2, 0.4633, 0.6353], ["Ca", 0.4885, 0.8521, 0.9383], ["O", 0.1143, 0.8938, 0.6139], ["B", 0.3183, 0.8777, 0.714], ["B", 0.9147, 0.6063, 0.7757], ["O", 0.608, 0.3029, 0.7301], ["Ca", 0.0677, 0.4355, 0.9353], ["Ca", 0.4174, 0.9425, 0.648], ["O", 0.2559, 0.4208, 0.7747], ["Ca", 0.1625, 0.502, 0.5934], ["O", 0.347, 0.6552, 0.969], ["O", 0.6462, 0.3341, 0.5696], ["O", 0.1658, 0.296, 0.5693], ["O", 0.4962, 0.9988, 0.9675], ["B", 0.7465, 0.8941, 0.7686], ["O", 0.0731, 0.1729, 0.869], ["O", 0.7789, 0.9532, 0.675], ["O", 0.5763, 0.1293, 0.6233], ["O", 0.342, 0.3643, 0.702], ["O", 0.5216, 0.4744, 0.6273], ["Ca", 0.2778, 0.1453, 0.6832], ["O", 0.8351, 0.6831, 0.5676], ["O", 0.6643, 0.841, 0.9658], ["O", 0.0276, 0.4431, 0.665], ["B", 0.1944, 0.0417, 0.6205], ["O", 0.1652, 0.1398, 0.6068], ["O", 0.3255, 0.1567, 0.9657], ["Ca", 0.6269, 0.8051, 0.7101], ["O", 0.8712, 0.6643, 0.969], ["O", 0.9235, 0.2783, 0.8555], ["B", 0.452, 0.0457, 0.8969], ["O", 0.5077, 0.6049, 0.6844], ["O", 0.9849, 0.1513, 0.8255], ["O", 0.8073, 0.3183, 0.9292], ["O", 0.3042, 0.1701, 0.5681], ["Ca", 0.365, 0.6706, 0.7563], ["O", 0.0413, 0.1062, 0.6796], ["O", 0.1967, 0.8334, 0.5662], ["O", 0.8224, 0.1442, 0.5683], ["O", 0.6535, 0.8126, 0.5664], ["Ca", 0.1724, 0.9549, 0.937], ["O", 0.8236, 0.198, 0.9672], ["Ca", 0.8916, 0.5707, 0.6524], ["B", 0.6403, 0.5952, 0.6203], ["O", 0.0369, 0.0292, 0.5669], ["O", 0.4641, 0.9626, 0.5686], ["O", 0.1417, 0.7979, 0.9697], ["B", 0.7346, 0.9344, 0.6485], ["O", 0.2546, 0.6791, 0.6588], ["Ca", 0.891, 0.3109, 0.8121], ["Ca", 0.84, 0.5077, 0.5917], ["O", 0.2817, 0.8128, 0.7757], ["Ca", 0.8573, 0.0148, 0.9419], ["B", 0.6187, 0.0227, 0.8056], ["B", 0.562, 0.2317, 0.7091], ["O", 0.1763, 0.9733, 0.7848], ["O", 0.3483, 0.5396, 0.9301], ["B", 0.7163, 0.2479, 0.6269], ["O", 0.611, 0.6967, 0.6054], ["O", 0.1718, 0.1583, 0.7437], ["O", 0.9158, 0.3011, 0.7032], ["B", 0.0119, 0.6673, 0.9588], ["Ca", 0.8834, 0.4161, 0.7377], ["O", 0.8963, 0.5108, 0.7921], ["Ca", 0.676, 0.0182, 0.5992], ["Ca", 0.049, 0.92, 0.7401], ["O", 0.8347, 0.9754, 0.6292], ["O", 0.0072, 0.5323, 0.9694], ["O", 0.6332, 0.8476, 0.755], ["Ca", 0.0965, 0.1583, 0.7867], ["O", 0.3278, 0.698, 0.568], ["O", 0.9262, 0.6797, 0.7556], ["B", 0.9484, 0.4205, 0.6889], ["B", 0.0798, 0.174, 0.8967], ["O", 0.6576, 0.1526, 0.8005], ["O", 0.1579, 0.3412, 0.9673], ["Ca", 0.8887, 0.8573, 0.5984], ["B", 0.7372, 0.8827, 0.8962], ["B", 0.4392, 0.513, 0.7045], ["O", 0.6896, 0.3307, 0.9679], ["O", 0.5138, 0.5453, 0.5677], ["B", 0.3245, 0.8367, 0.5769], ["O", 0.0028, 0.494, 0.5668], ["O", 0.1622, 0.1267, 0.9089], ["B", 0.9963, 0.2055, 0.8511], ["O", 0.5898, 0.878, 0.6443], ["O", 0.8887, 0.9327, 0.7125], ["Ca", 0.3919, 0.3475, 0.7475], ["O", 0.4049, 0.8308, 0.7172], ["O", 0.5973, 0.8974, 0.8104], ["O", 0.5044, 0.1598, 0.6885], ["O", 0.9933, 0.2978, 0.7726], ["B", 0.589, 0.6792, 0.579], ["O", 0.8328, 0.2308, 0.6235], ["O", 0.0034, 0.2237, 0.9109], ["O", 0.1344, 0.4883, 0.7431], ["Ca", 0.0077, 0.2166, 0.6417], ["B", 0.1652, 0.539, 0.6534], ["Ca", 0.2941, 0.299, 0.9389], ["B", 0.2321, 0.8937, 0.7818], ["Ca", 0.7803, 0.1873, 0.8922], ["O", 0.3602, 0.9481, 0.9119], ["B", 0.9102, 0.9978, 0.689], ["O", 0.6818, 0.9604, 0.9097], ["O", 0.5469, 0.1417, 0.8826], ["Ca", 0.0959, 0.2699, 0.7169], ["Ca", 0.4402, 0.6257, 0.6454], ["Ca", 0.7847, 0.626, 0.9289], ["Ca", 0.799, 0.9199, 0.8308], ["B", 0.7693, 0.2816, 0.9542], ["O", 0.7831, 0.652, 0.6247], ["O", 0.729, 0.3809, 0.6294], ["O", 0.4705, 0.5708, 0.7297], ["O", 0.7929, 0.815, 0.9113], ["B", 0.1541, 0.7846, 0.6113], ["O", 0.0136, 0.9923, 0.9667], ["O", 0.2325, 0.9264, 0.7101], ["O", 0.9024, 0.5134, 0.6953], ["B", 0.1668, 0.1581, 0.5777], ["O", 0.4708, 0.5104, 0.9668], ["O", 0.3018, 0.8303, 0.6057], ["Ca", 0.4887, 0.2712, 0.6063]]}, "structure_after_r2scan": {"lattice_angstrom": [[9.228, 5.328, 0.0], [-9.228, 5.328, 0.0], [0.0, 0.0, 51.13]], "sites_fractional": [["Si", 0.0007, 0.4968, 0.5355], ["Si", 0.1693, 0.8321, 0.535], ["Si", 0.0049, 0.0027, 0.5351], ["Si", 0.1636, 0.3245, 0.5366], ["Si", 0.3316, 0.6709, 0.5354], ["Si", 0.3304, 0.1668, 0.5358], ["Si", 0.5018, 0.5058, 0.5355], ["Si", 0.6663, 0.8311, 0.5339], ["Si", 0.4968, 0.997, 0.5363], ["Si", 0.6626, 0.3315, 0.5379], ["Si", 0.8343, 0.6674, 0.5361], ["Si", 0.8313, 0.1638, 0.5378], ["C", 0.1655, 0.6653, 0.5226], ["C", 0.3342, 0.0022, 0.5236], ["C", 0.1675, 0.1664, 0.5223], ["C", 0.3299, 0.4995, 0.5255], ["C", 0.5003, 0.8334, 0.5232], ["C", 0.498, 0.3352, 0.5248], ["C", 0.6678, 0.6664, 0.5226], ["C", 0.8343, 0.9983, 0.5242], ["C", 0.664, 0.1651, 0.5251], ["C", 0.8319, 0.4979, 0.5245], ["C", 0.0022, 0.8338, 0.5242], ["C", 0.9996, 0.3288, 0.5242], ["Si", 0.1663, 0.6662, 0.4863], ["Si", 0.3338, 0.0009, 0.4867], ["Si", 0.1667, 0.1667, 0.4861], ["Si", 0.3319, 0.4996, 0.4871], ["Si", 0.4999, 0.8336, 0.4864], ["Si", 0.4998, 0.3337, 0.4872], ["Si", 0.6671, 0.6663, 0.4862], ["Si", 0.8337, 0.9999, 0.4869], ["Si", 0.6661, 0.1664, 0.4875], ["Si", 0.8327, 0.4992, 0.4873], ["Si", 0.0005, 0.8333, 0.4868], ["Si", 0.9998, 0.332, 0.4871], ["C", 0.1667, 0.5, 0.4745], ["C", 0.3333, 0.8333, 0.4745], ["C", 0.1667, 1.0, 0.4745], ["C", 0.3333, 0.3333, 0.4745], ["C", 0.5, 0.6667, 0.4745], ["C", 0.5, 0.1667, 0.4745], ["C", 0.6667, 0.5, 0.4745], ["C", 0.8333, 0.8333, 0.4745], ["C", 0.6667, 1.0, 0.4745], ["C", 0.8333, 0.3333, 0.4745], ["C", 0.0, 0.6667, 0.4745], ["C", 0.0, 0.1667, 0.4745], ["Si", 0.1667, 0.5, 0.4375], ["Si", 0.3333, 0.8333, 0.4375], ["Si", 0.1667, 1.0, 0.4375], ["Si", 0.3333, 0.3333, 0.4375], ["Si", 0.5, 0.6667, 0.4375], ["Si", 0.5, 0.1667, 0.4375], ["Si", 0.6667, 0.5, 0.4375], ["Si", 0.8333, 0.8333, 0.4375], ["Si", 0.6667, 1.0, 0.4375], ["Si", 0.8333, 0.3333, 0.4375], ["Si", 0.0, 0.6667, 0.4375], ["Si", 0.0, 0.1667, 0.4375], ["C", 0.1667, 0.6667, 0.4251], ["C", 0.3333, 0.0, 0.4251], ["C", 0.1667, 0.1667, 0.4251], ["C", 0.3333, 0.5, 0.4251], ["C", 0.5, 0.8333, 0.4251], ["C", 0.5, 0.3333, 0.4251], ["C", 0.6667, 0.6667, 0.4251], ["C", 0.8333, 0.0, 0.4251], ["C", 0.6667, 0.1667, 0.4251], ["C", 0.8333, 0.5, 0.4251], ["C", 0.0, 0.8333, 0.4251], ["C", 0.0, 0.3333, 0.4251], ["Si", 0.1667, 0.6667, 0.3882], ["Si", 0.3333, 0.0, 0.3882], ["Si", 0.1667, 0.1667, 0.3882], ["Si", 0.3333, 0.5, 0.3882], ["Si", 0.5, 0.8333, 0.3882], ["Si", 0.5, 0.3333, 0.3882], ["Si", 0.6667, 0.6667, 0.3882], ["Si", 0.8333, 0.0, 0.3882], ["Si", 0.6667, 0.1667, 0.3882], ["Si", 0.8333, 0.5, 0.3882], ["Si", 0.0, 0.8333, 0.3882], ["Si", 0.0, 0.3333, 0.3882], ["C", 1.0, 0.5, 0.376], ["C", 0.1667, 0.8333, 0.376], ["C", 0.0, 0.0, 0.376], ["C", 0.1667, 0.3333, 0.376], ["C", 0.3333, 0.6667, 0.376], ["C", 0.3333, 0.1667, 0.376], ["C", 0.5, 0.5, 0.376], ["C", 0.6667, 0.8333, 0.376], ["C", 0.5, 1.0, 0.376], ["C", 0.6667, 0.3333, 0.376], ["C", 0.8333, 0.6667, 0.376], ["C", 0.8333, 0.1667, 0.376], ["Si", 1.0, 0.5, 0.339], ["Si", 0.1667, 0.8333, 0.339], ["Si", 0.0, 0.0, 0.339], ["Si", 0.1667, 0.3333, 0.339], ["Si", 0.3333, 0.6667, 0.339], ["Si", 0.3333, 0.1667, 0.339], ["Si", 0.5, 0.5, 0.339], ["Si", 0.6667, 0.8333, 0.339], ["Si", 0.5, 1.0, 0.339], ["Si", 0.6667, 0.3333, 0.339], ["Si", 0.8333, 0.6667, 0.339], ["Si", 0.8333, 0.1667, 0.339], ["C", 0.1667, 0.6667, 0.3267], ["C", 0.3333, 0.0, 0.3267], ["C", 0.1667, 0.1667, 0.3267], ["C", 0.3333, 0.5, 0.3267], ["C", 0.5, 0.8333, 0.3267], ["C", 0.5, 0.3333, 0.3267], ["C", 0.6667, 0.6667, 0.3267], ["C", 0.8333, 0.0, 0.3267], ["C", 0.6667, 0.1667, 0.3267], ["C", 0.8333, 0.5, 0.3267], ["C", 0.0, 0.8333, 0.3267], ["C", 0.0, 0.3333, 0.3267], ["H", 0.1667, 0.6667, 0.3057], ["H", 0.3333, 0.0, 0.3057], ["H", 0.1667, 0.1667, 0.3057], ["H", 0.3333, 0.5, 0.3057], ["H", 0.5, 0.8333, 0.3057], ["H", 0.5, 0.3333, 0.3057], ["H", 0.6667, 0.6667, 0.3057], ["H", 0.8333, 0.0, 0.3057], ["H", 0.6667, 0.1667, 0.3057], ["H", 0.8333, 0.5, 0.3057], ["H", 0.0, 0.8333, 0.3057], ["H", 0.0, 0.3333, 0.3057], ["Si", 0.0006, 0.5048, 0.001], ["Si", 0.1637, 0.829, 0.0015], ["Si", 0.0026, 0.9978, 0.9983], ["Si", 0.1621, 0.3311, 0.9993], ["Si", 0.3358, 0.6651, 0.0019], ["Si", 0.3298, 0.162, 0.9977], ["Si", 0.4954, 0.5002, 1.0], ["Si", 0.6669, 0.8341, 0.9974], ["Si", 0.4973, 0.9984, 0.999], ["Si", 0.6681, 0.3312, 0.0002], ["Si", 0.8365, 0.6658, 0.0018], ["Si", 0.8291, 0.1716, 0.0008], ["C", 0.1693, 0.6659, 0.0132], ["C", 0.3307, 0.9981, 0.0117], ["C", 0.166, 0.1662, 0.0114], ["C", 0.3303, 0.4964, 0.013], ["C", 0.5018, 0.8332, 0.012], ["C", 0.4992, 0.3329, 0.0101], ["C", 0.6663, 0.6664, 0.0109], ["C", 0.8342, 0.0026, 0.0102], ["C", 0.6625, 0.1648, 0.013], ["C", 0.832, 0.4979, 0.0134], ["C", 0.9997, 0.8336, 0.0134], ["C", 0.9985, 0.3357, 0.012], ["Si", 0.1674, 0.6665, 0.0497], ["Si", 0.3326, 0.9997, 0.0488], ["Si", 0.1665, 0.1663, 0.0485], ["Si", 0.3326, 0.4988, 0.0495], ["Si", 0.5008, 0.8338, 0.0489], ["Si", 0.4996, 0.3331, 0.0484], ["Si", 0.6663, 0.6668, 0.0487], ["Si", 0.8334, 0.0004, 0.0482], ["Si", 0.6656, 0.166, 0.0494], ["Si", 0.8329, 0.4991, 0.0497], ["Si", 0.0003, 0.8342, 0.0496], ["Si", 0.9999, 0.3338, 0.0491], ["C", 0.1667, 0.5, 0.0614], ["C", 0.3333, 0.8333, 0.0614], ["C", 0.1667, 1.0, 0.0614], ["C", 0.3333, 0.3333, 0.0614], ["C", 0.5, 0.6667, 0.0614], ["C", 0.5, 0.1667, 0.0614], ["C", 0.6667, 0.5, 0.0614], ["C", 0.8333, 0.8333, 0.0614], ["C", 0.6667, 1.0, 0.0614], ["C", 0.8333, 0.3333, 0.0614], ["C", 0.0, 0.6667, 0.0614], ["C", 0.0, 0.1667, 0.0614], ["Si", 0.1667, 0.5, 0.0985], ["Si", 0.3333, 0.8333, 0.0985], ["Si", 0.1667, 1.0, 0.0985], ["Si", 0.3333, 0.3333, 0.0985], ["Si", 0.5, 0.6667, 0.0985], ["Si", 0.5, 0.1667, 0.0985], ["Si", 0.6667, 0.5, 0.0985], ["Si", 0.8333, 0.8333, 0.0985], ["Si", 0.6667, 1.0, 0.0985], ["Si", 0.8333, 0.3333, 0.0985], ["Si", 0.0, 0.6667, 0.0985], ["Si", 0.0, 0.1667, 0.0985], ["C", 0.1667, 0.6667, 0.1108], ["C", 0.3333, 0.0, 0.1108], ["C", 0.1667, 0.1667, 0.1108], ["C", 0.3333, 0.5, 0.1108], ["C", 0.5, 0.8333, 0.1108], ["C", 0.5, 0.3333, 0.1108], ["C", 0.6667, 0.6667, 0.1108], ["C", 0.8333, 0.0, 0.1108], ["C", 0.6667, 0.1667, 0.1108], ["C", 0.8333, 0.5, 0.1108], ["C", 0.0, 0.8333, 0.1108], ["C", 0.0, 0.3333, 0.1108], ["Si", 0.1667, 0.6667, 0.1477], ["Si", 0.3333, 0.0, 0.1477], ["Si", 0.1667, 0.1667, 0.1477], ["Si", 0.3333, 0.5, 0.1477], ["Si", 0.5, 0.8333, 0.1477], ["Si", 0.5, 0.3333, 0.1477], ["Si", 0.6667, 0.6667, 0.1477], ["Si", 0.8333, 0.0, 0.1477], ["Si", 0.6667, 0.1667, 0.1477], ["Si", 0.8333, 0.5, 0.1477], ["Si", 0.0, 0.8333, 0.1477], ["Si", 0.0, 0.3333, 0.1477], ["C", 1.0, 0.5, 0.1599], ["C", 0.1667, 0.8333, 0.1599], ["C", 0.0, 0.0, 0.1599], ["C", 0.1667, 0.3333, 0.1599], ["C", 0.3333, 0.6667, 0.1599], ["C", 0.3333, 0.1667, 0.1599], ["C", 0.5, 0.5, 0.1599], ["C", 0.6667, 0.8333, 0.1599], ["C", 0.5, 1.0, 0.1599], ["C", 0.6667, 0.3333, 0.1599], ["C", 0.8333, 0.6667, 0.1599], ["C", 0.8333, 0.1667, 0.1599], ["Si", 1.0, 0.5, 0.197], ["Si", 0.1667, 0.8333, 0.197], ["Si", 0.0, 0.0, 0.197], ["Si", 0.1667, 0.3333, 0.197], ["Si", 0.3333, 0.6667, 0.197], ["Si", 0.3333, 0.1667, 0.197], ["Si", 0.5, 0.5, 0.197], ["Si", 0.6667, 0.8333, 0.197], ["Si", 0.5, 1.0, 0.197], ["Si", 0.6667, 0.3333, 0.197], ["Si", 0.8333, 0.6667, 0.197], ["Si", 0.8333, 0.1667, 0.197], ["C", 0.1667, 0.6667, 0.2093], ["C", 0.3333, 0.0, 0.2093], ["C", 0.1667, 0.1667, 0.2093], ["C", 0.3333, 0.5, 0.2093], ["C", 0.5, 0.8333, 0.2093], ["C", 0.5, 0.3333, 0.2093], ["C", 0.6667, 0.6667, 0.2093], ["C", 0.8333, 0.0, 0.2093], ["C", 0.6667, 0.1667, 0.2093], ["C", 0.8333, 0.5, 0.2093], ["C", 0.0, 0.8333, 0.2093], ["C", 0.0, 0.3333, 0.2093], ["H", 0.1667, 0.6667, 0.2302], ["H", 0.3333, 0.0, 0.2302], ["H", 0.1667, 0.1667, 0.2302], ["H", 0.3333, 0.5, 0.2302], ["H", 0.5, 0.8333, 0.2302], ["H", 0.5, 0.3333, 0.2302], ["H", 0.6667, 0.6667, 0.2302], ["H", 0.8333, 0.0, 0.2302], ["H", 0.6667, 0.1667, 0.2302], ["H", 0.8333, 0.5, 0.2302], ["H", 0.0, 0.8333, 0.2302], ["H", 0.0, 0.3333, 0.2302], ["B", 0.3851, 0.5628, 0.9556], ["B", 0.1458, 0.4289, 0.7647], ["O", 0.9033, 0.9526, 0.7729], ["O", 0.2969, 0.0841, 0.6402], ["O", 0.996, 0.6838, 0.9319], ["O", 0.0608, 0.6439, 0.6161], ["O", 0.7365, 0.9578, 0.87], ["O", 0.2088, 0.461, 0.6348], ["Ca", 0.4816, 0.8482, 0.9397], ["O", 0.1201, 0.8919, 0.6143], ["B", 0.3386, 0.8936, 0.7144], ["B", 0.9432, 0.6226, 0.7827], ["O", 0.6342, 0.3394, 0.7342], ["Ca", 0.0646, 0.4283, 0.9366], ["Ca", 0.4188, 0.9301, 0.6456], ["O", 0.271, 0.4373, 0.7748], ["Ca", 0.1727, 0.5004, 0.5923], ["O", 0.3455, 0.6519, 0.9692], ["O", 0.6488, 0.3315, 0.5695], ["O", 0.1673, 0.2944, 0.5696], ["O", 0.4976, 0.9989, 0.968], ["B", 0.7719, 0.9055, 0.7668], ["O", 0.0571, 0.1461, 0.8693], ["O", 0.7975, 0.9651, 0.6746], ["O", 0.5779, 0.1226, 0.6229], ["O", 0.3608, 0.3775, 0.7025], ["O", 0.5275, 0.4681, 0.6274], ["Ca", 0.3012, 0.1604, 0.6822], ["O", 0.8327, 0.6776, 0.5677], ["O", 0.6679, 0.8326, 0.9654], ["O", 0.0439, 0.4373, 0.6666], ["B", 0.1991, 0.04, 0.6206], ["O", 0.1689, 0.1379, 0.6073], ["O", 0.3219, 0.1537, 0.9661], ["Ca", 0.6456, 0.8185, 0.7091], ["O", 0.8648, 0.6626, 0.9703], ["O", 0.9588, 0.3047, 0.8573], ["B", 0.4508, 0.0447, 0.8974], ["O", 0.5288, 0.6155, 0.6843], ["O", 0.9987, 0.1642, 0.8259], ["O", 0.806, 0.3064, 0.9294], ["O", 0.3055, 0.1683, 0.5682], ["Ca", 0.3882, 0.6876, 0.7561], ["O", 0.0602, 0.1173, 0.6796], ["O", 0.1986, 0.8319, 0.5666], ["O", 0.8253, 0.1502, 0.5687], ["O", 0.6554, 0.8109, 0.5669], ["Ca", 0.1728, 0.9534, 0.9381], ["O", 0.8238, 0.1979, 0.9682], ["Ca", 0.8953, 0.5628, 0.6513], ["B", 0.6457, 0.5888, 0.6199], ["O", 0.0379, 0.0279, 0.5673], ["O", 0.4666, 0.9627, 0.5687], ["O", 0.1364, 0.796, 0.9699], ["B", 0.7465, 0.9365, 0.6483], ["O", 0.2666, 0.6747, 0.6592], ["Ca", 0.9093, 0.3309, 0.8158], ["Ca", 0.8443, 0.5035, 0.5906], ["O", 0.3168, 0.8312, 0.7779], ["Ca", 0.8576, 0.0312, 0.944], ["B", 0.6813, 0.0126, 0.8112], ["B", 0.5871, 0.2675, 0.7131], ["O", 0.2018, 0.9864, 0.7832], ["O", 0.3486, 0.5373, 0.9303], ["B", 0.7182, 0.2387, 0.6272], ["O", 0.6155, 0.6911, 0.6056], ["O", 0.183, 0.1763, 0.7441], ["O", 0.9269, 0.3121, 0.7059], ["B", 0.0014, 0.6682, 0.9588], ["Ca", 0.9117, 0.4512, 0.7378], ["O", 0.918, 0.5507, 0.8033], ["Ca", 0.6807, 0.0136, 0.5982], ["Ca", 0.065, 0.9351, 0.7415], ["O", 0.8431, 0.9685, 0.6288], ["O", 0.0024, 0.5328, 0.9687], ["O", 0.6512, 0.8588, 0.7555], ["Ca", 0.1013, 0.1777, 0.7862], ["O", 0.3317, 0.6982, 0.568], ["O", 0.9611, 0.6777, 0.7601], ["B", 0.9622, 0.425, 0.6895], ["B", 0.0756, 0.1618, 0.8975], ["O", 0.6881, 0.1335, 0.8095], ["O", 0.1562, 0.3381, 0.9675], ["Ca", 0.8944, 0.8511, 0.5978], ["B", 0.7292, 0.91, 0.8953], ["B", 0.4598, 0.5259, 0.7045], ["O", 0.6876, 0.327, 0.968], ["O", 0.5143, 0.5426, 0.5679], ["B", 0.3279, 0.8353, 0.5765], ["O", 0.01, 0.4944, 0.5669], ["O", 0.1629, 0.1209, 0.9091], ["B", 0.0089, 0.2139, 0.8519], ["O", 0.6004, 0.8775, 0.6453], ["O", 0.9071, 0.9347, 0.7112], ["Ca", 0.4049, 0.3619, 0.7483], ["O", 0.4252, 0.8469, 0.7178], ["O", 0.6864, 0.8966, 0.8116], ["O", 0.5268, 0.1923, 0.6932], ["O", 0.0105, 0.3346, 0.7748], ["B", 0.5925, 0.6761, 0.579], ["O", 0.8317, 0.2155, 0.6268], ["O", 0.0029, 0.2167, 0.9109], ["O", 0.1566, 0.5093, 0.7428], ["Ca", 0.0204, 0.2107, 0.6395], ["B", 0.1759, 0.5347, 0.6535], ["Ca", 0.2949, 0.2971, 0.9396], ["B", 0.2626, 0.9106, 0.7817], ["Ca", 0.7787, 0.1873, 0.8912], ["O", 0.3586, 0.945, 0.912], ["B", 0.9288, 0.0061, 0.6883], ["O", 0.6769, 0.9688, 0.9136], ["O", 0.5448, 0.1441, 0.8834], ["Ca", 0.1175, 0.2888, 0.715], ["Ca", 0.4518, 0.6242, 0.6449], ["Ca", 0.7763, 0.67, 0.9325], ["Ca", 0.863, 0.9282, 0.8432], ["B", 0.7661, 0.2769, 0.9545], ["O", 0.7881, 0.6456, 0.6245], ["O", 0.735, 0.3739, 0.6283], ["O", 0.4905, 0.5851, 0.7297], ["O", 0.7872, 0.827, 0.903], ["B", 0.1578, 0.7817, 0.611], ["O", 0.007, 0.9876, 0.9665], ["O", 0.2522, 0.9415, 0.7108], ["O", 0.9211, 0.5241, 0.6944], ["B", 0.1688, 0.1568, 0.5775], ["O", 0.4698, 0.5079, 0.967], ["O", 0.3056, 0.827, 0.6056], ["Ca", 0.4938, 0.2664, 0.6044]]}, "definitions": "The barrier for holes is the channel's valence edge less the insulator's, and that for electrons is the insulator's conduction edge less the channel's. By our own rule, the glass's valence edge passes over one filled level for every 20 anions, which in oxides usually puts it 0.2 to 0.7 eV under the highest, and with nitrogen can put it further. Its conduction edge passes over up to as many empty levels that are spread over fewer than ten atoms.", "run_times": ["r²SCAN and HSE06 on the channel's crystal (8 atoms): 8 s on 16 vCPUs (Intel Xeon).", "melt, quench and vibrations of the glass with PET-MAD, 6 runs (126 atoms): 2,785 to 2,914 s each on 4 vCPUs (AMD EPYC).", "r²SCAN relaxation of the glass in the DFT code, 6 runs (126 atoms): 351 to 1,269 s each on 16 vCPUs (AMD EPYC).", "levels of the glass in the DFT code, once with HSE06 and twice with dielectric-dependent PBE0, 6 runs (126 atoms): 346 to 601 s each on 16 vCPUs (AMD EPYC, Intel Xeon).", "melt and quench of the insulator on the channel with PET-MAD, 10 runs (297 atoms): 1,559 to 2,600 s each on 16 vCPUs (AMD EPYC).", "r²SCAN relaxation of the stack in the DFT code, 10 runs (393 atoms): 287 to 951 s each on 16 vCPUs (AMD EPYC, Intel Xeon)."]}